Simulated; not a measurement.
{"step": "Mo(NH)(CO)4* → Mo(NH)(CO)3* + CO*", "face": "β-Mo₂N(001)", "about": "Part of a network of reactions for the thermal atomic layer deposition of Mo2N on itself. The slab was cut from the crystal at rev-vdW-DF2's lattice (a = 4.244, c = 7.987 Å), and is 10.3 Å thick, with its lowest 67% of atoms held and Mo and N outermost. In rev-vdW-DF2 it had the lowest surface energy of 12 endings with the film's own formula, of 8 low-index faces that aren't polar, each in its smallest cell. In rev-vdW-DF2's tests of this slab with Cl, CO and an adatom, a finer k-mesh than the energies' moved an energy of adsorption by up to 0.03 eV (1.3%), a wider cell (where the site was the same) by 0.01 eV (0.4%), and more held layers by 0.01 eV (0.6%), where the percentages are of those energies' mean size. In rev-vdW-DF2 3.5% of the bulk crystal's phonon modes are imaginary, down to 125i cm⁻¹, so it may distort, though this slab didn't. By that functional's static energies this ending would take up more N wherever the film is stable, so a lone fragment here binds to a face that would probably be partly covered. Vibrations are taken on a rigid slab, so by the reduced mass the stretch of a bond to one of its N, other than H's, can be a quarter or more too low. The film is taken to be this form of the crystal, though it may grow in another, or be amorphous.", "method": "Plane-wave PAW DFT in our DFT code. rev-vdW-DF2 made the structures and vibrations, from starts that learned potentials proposed, and r²SCAN+rVV10, optB88-vdW and RPBE are single points on those structures. optB88-vdW is close kin to rev-vdW-DF2, so their agreement shows little, and RPBE has no dispersion, so it binds large fragments too weakly. A star marks what is adsorbed. Each fragment is alone in its cell on a clean face, where a film that grows is crowded and rough. Energies are electronic, with no zero-point energy unless they say so. The slab is Mo108N54, with its lowest 108 atoms held, in a cell of 1.62 nm² by 27.5 Å, with a dipole correction. Its k-mesh is 2×2 shifted for structures and 2×2 shifted for energies, which are extrapolated from a Gaussian smearing of 0.2 eV. Each energy had a search for lower electronic states. rev-vdW-DF2's also tested for a magnet, and the other methods have spin only where it found one. Wavenumbers are with the slab held still, so by the reduced mass the stretch of a bond to one of its atoms is too low, by up to about half where that atom is much the lighter. Reactants and products are each at their lowest found, and apart, from runs that aren't among those timed here. Atoms count as bonded within 1.22 times the sum of their covalent radii plus 0.1 Å, and hollows of different stacking aren't told apart.", "search": "The learned potential PET-MAD began 18 scans and 40 guesses with the bonds half made, and refined the lowest, which it also tried at 24 other places. Another learned potential climbed from 32 copies of the lowest tops. DFT tried 3 of the lowest paths, and a lower one may exist. Moves between sites and conformers are taken to be faster than the step. One calculator jumped between all these structures, which is the likely cause of any warning on its trajectory's energy.", "known_errors": ["Against 15 barriers of small molecules on Ru, Rh, Ir and NiAl, derived from measurements (three are those of functionals that match molecular beams, one of them RPBE), the mean absolute error was 0.41 eV (46% of the mean size) in rev-vdW-DF2, 0.50 (55%) in r²SCAN+rVV10, 0.35 (39%) in optB88-vdW and 0.16 (18%) in RPBE. On average rev-vdW-DF2 put the 7 from the gas 0.56 eV (77%) too low, the 5 splittings on the surface 0.29 eV (31%) too low and the 3 recombinations 0.28 eV (22%) too high. In rev-vdW-DF2, 29 differences between them of over 0.2 eV (0.87 on average) were 58% off, and 86% had the right sign. So rev-vdW-DF2 missed our pass mark (0.2 eV and 25%, with differences under 50% off and 85% right in sign). RPBE met it. Trends between faces are barely tested. No measured case had a halogen, a precursor or a large ligand, or was on Mo or a silicide.", "In all 26 whole reactions that were checked against tabulated enthalpies (of metal halides, carbonyls and RuO₄), all four methods put the way from the gaseous precursor to the film too far uphill, by a mean 1.6 to 1.9 eV a molecule (47% to 57% of the mean size). Their spread doesn't show this error, and how it's shared among the steps is unknown.", "A random 162 steps were searched again on PET-MAD alone, about three times as hard and from another seed. In rev-vdW-DF2 its top was over 0.1 eV lower (about 14% of a typical barrier) in 24, and that much higher in 11. Only 10 of the lower ones were converged saddles that lead to the products, and those were at most 0.5 eV lower.", "As a test of the program alone, VASP made r²SCAN+rVV10 single points on the same structures for 1099 steps of smaller fragments without spin. Its barriers differed from our DFT code's by a mean 0.004 eV (0.6% of their mean size), and by at most 0.03."], "top_above_the_reactants_eV": {"rev-vdW-DF2": 0.1, "r²SCAN+rVV10": 0.02, "optB88-vdW": 0.13, "RPBE": 0.31, "range": "0.29 eV, 207% of their mean size (0.11 eV without RPBE)"}, "reaction_energy_eV": {"rev-vdW-DF2": -0.4, "r²SCAN+rVV10": -0.43, "optB88-vdW": -0.37, "RPBE": -0.23, "range": "0.20 eV, 56% of their mean size (0.06 eV without RPBE)", "signs": "agree"}, "rates": {"about": "By transition-state theory, at kT/h over the highest in free energy of the top and the two sides, with no tunnelling, diffusion or count of equivalent paths. Where two fragments meet, a constant is per site, and is to be multiplied by both coverages. The adsorbate's atoms vibrate harmonically on a rigid slab, with imaginary modes and those under 50 cm⁻¹ raised to that, which understates the entropy of what is loosely bound.", "°C": [200, 300, 400], "forward": {"rev-vdW-DF2_zero_point_change_to_the_top_eV": -0.05, "rev-vdW-DF2_prefactor_over_the_top_at_300_°C_per_s": "1.5e+12", "log10_rate_constant_per_s": {"rev-vdW-DF2": [11.6, 11.7, 11.8], "r²SCAN+rVV10": [12.4, 12.4, 12.4], "optB88-vdW": [11.3, 11.4, 11.6], "RPBE": [9.3, 9.8, 10.2], "range": [3.1, 2.6, 2.2], "range_without_RPBE": [1.1, 1.0, 0.8]}}, "backward": {"rev-vdW-DF2_zero_point_change_to_the_top_eV": -0.02, "rev-vdW-DF2_prefactor_over_the_top_at_300_°C_per_s": "3.4e+12", "log10_rate_constant_per_s": {"rev-vdW-DF2": [7.5, 8.4, 9.0], "r²SCAN+rVV10": [7.9, 8.7, 9.3], "optB88-vdW": [7.4, 8.3, 9.0], "RPBE": [6.9, 7.9, 8.6], "range": [1.0, 0.8, 0.7], "range_without_RPBE": [0.5, 0.4, 0.3]}}}, "in_rev-vdW-DF2": {"apart": {"Mo(NH)(CO)4*": "Mo to 4 Mo and 1 N; C to 3 Mo (×2); O to 2 Mo (×2); N to 2 Mo", "Mo(NH)(CO)3*": "Mo to 4 Mo and 1 N; C to 1 Mo; O to 1 Mo; C to 2 Mo; O to 2 Mo; N to 2 Mo", "CO*": "C to 4 Mo; O to 1 Mo"}, "along_the_path": {"before": {"eV_against_the_top_on_the_structures_mesh": -0.06, "parting_Mo1–O5_Å": 2.75, "bonded": "Mo to 4 Mo and 1 N; C to 1 Mo; O to 1 Mo (×2); C to 5 Mo; C to 2 Mo; O to 2 Mo; N to 2 Mo"}, "top": {"eV_against_the_top_on_the_structures_mesh": 0.0, "parting_Mo1–O5_Å": 3.31, "bonded": "Mo to 4 Mo and 1 N; C to 1 Mo; O to 1 Mo (×2); C to 5 Mo; C to 2 Mo; O to 2 Mo; N to 2 Mo"}, "after": {"eV_against_the_top_on_the_structures_mesh": -0.07, "parting_Mo1–O5_Å": 3.8, "bonded": "Mo to 4 Mo and 1 N; C to 1 Mo; O to 1 Mo; C to 5 Mo; O to 2 Mo (×2); C to 2 Mo; N to 2 Mo"}}, "at_the_top": {"bonds_to_the_slab_Å": {"Mo1–N(s)": [2.16], "Mo1–Mo(s)": [2.62, 2.83, 3.15, 3.35], "C2–Mo(s)": [2.35], "O3–Mo(s)": [2.25], "C4–Mo(s)": [2.11, 2.24, 2.29, 2.3, 2.58], "O5–Mo(s)": [2.24], "C8–Mo(s)": [2.06, 2.2], "O9–Mo(s)": [2.18, 2.35], "N10–Mo(s)": [2.13, 2.15]}, "own_bonds_Å": {"Mo1–C2": 1.92, "C2–O3": 1.25, "C4–O5": 1.31, "Mo1–C6": 2.02, "C6–O7": 1.16, "Mo1–C8": 2.33, "C8–O9": 1.35, "Mo1–N10": 2.14}, "bader_charge_e": -3.2, "bader_charges_e": {"Mo1": 1.36, "C2": 0.31, "O3": -1.17, "C4": -0.17, "O5": -1.07, "C6": 0.77, "O7": -1.1, "C8": -0.16, "O9": -1.09, "N10": -1.24}, "work_function_eV": {"clean": 4.16, "with_it": 4.75}, "d_band_centre_of_the_bonded_atoms_when_clean_eV": -0.32, "largest_move_of_a_slab_atom_Å": 0.34, "wavenumbers_cm-1": "82i 41 50 99 128 152 192 225 229 237 282 294 335 350 374 382 391 418 428 436 458 468 472 529 539 550 733 804 1012 1193 1449 1945 3366", "structure_Å": "Mo1 0.00 0.00 1.73; C2 -1.57 1.10 1.61; O3 -2.51 1.91 1.70; C4 2.60 -2.33 0.45; O5 2.87 -1.65 1.53; C6 -0.33 0.12 3.72; O7 -0.58 0.22 4.85; C8 -1.04 -1.98 1.07; O9 -2.01 -2.88 1.34; N10 1.80 1.10 1.36; H11 2.30 1.70 2.03; Mo(s) 0.47 -2.38 -0.27; Mo(s) 0.68 1.86 -0.29; N(s) 0.56 -0.24 -0.34; Mo(s) 2.80 -0.11 -0.11; Mo(s) -1.70 -0.34 -0.24; Mo(s) -3.59 1.89 -0.27; Mo(s) 2.79 -2.33 -2.13; Mo(s) 4.78 -2.33 -0.26; Mo(s) 2.66 -4.32 -0.26; Mo(s) -3.62 -2.39 -0.29; Mo(s) -1.63 -4.35 -0.22"}}, "notes": ["Whatever has over nine atoms other than H is in a wider cell than the rest. Each energy is taken against its own cell's clean slab."], "run_times": ["a search for a fragment's poses with the learned potential PET-MAD (173 atoms): 3,355 s on 16 vCPUs (AMD EPYC).", "a search for a step's saddles with the learned potential PET-MAD (173 atoms): 7,854 s on 16 vCPUs (Intel Xeon).", "rev-vdW-DF2 search for a saddle and its ends in our DFT code, with the learned potential PET-MAD choosing the steps, 5 runs (173 atoms): 988 to 13,370 s each on 16 vCPUs (AMD EPYC, Intel Xeon).", "rev-vdW-DF2 relaxation of a slab in our DFT code (162 atoms): 446 s on 16 vCPUs (Intel Xeon).", "rev-vdW-DF2 single point on a slab in our DFT code, with a search for lower electronic states, 3 runs (162 to 173 atoms): 73 to 807 s each on 16 vCPUs (AMD EPYC, Intel Xeon).", "r²SCAN+rVV10 single point on a slab in our DFT code, with a search for lower electronic states, 2 runs (162 to 173 atoms): 229 to 356 s each on 16 vCPUs (AMD EPYC).", "optB88-vdW single point on a slab in our DFT code, with a search for lower electronic states, 2 runs (162 to 173 atoms): 88 to 149 s each on 16 vCPUs (Intel Xeon).", "RPBE single point on a slab in our DFT code, with a search for lower electronic states, 2 runs (162 to 173 atoms): 68 to 94 s each on 16 vCPUs (AMD EPYC).", "searches for saddles and their ends with a learned potential, and not DFT (173 atoms): 43 s on one shared H100.", "rev-vdW-DF2 relaxation of a held top in our DFT code, with the learned potential PET-MAD choosing the steps (173 atoms): 462 s on 16 vCPUs (Intel Xeon).", "rev-vdW-DF2 force constants of an adsorbate by finite differences in our DFT code, 2 runs (173 atoms): 1,440 to 6,005 s each on 16 vCPUs (AMD EPYC, Intel Xeon)."]}